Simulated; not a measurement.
{"material": "amorphous SiO₂/largely crystalline HfO₂ with an oxide layer of 75% Be and 25% Sc", "family": "dipole layers between amorphous silica and largely crystalline hafnia", "design": {"dopant": "Sc", "codopant": "Be", "share": 75}, "added_cations_1e14_per_cm2": {"Be": 5.44, "Sc": 1.81}, "method": "Learned potentials made this structure. NEP89 quenched the two films, and PET-MAD relaxed them, and then, with every mass set to 25 u, melted the middle of the stack at 5000 K, held it at 3200 K for 4.5 ps, cooled it to 1400 K in 9 ps and then to 100 K, and relaxed it. r²SCAN at 500 eV (PAW, Γ point, dipole correction) then relaxed it for up to 12 steps, towards 0.12 eV/Å. Atoms tagged 0 stayed where the potentials put them, and those tagged 2 moved as one body. The undoped stacks' and crystalline oxides' values were calculated beforehand in the DFT code, with the same PAW files. A threshold shift is the vacuum step of a blank, which is the same stack with a layer of HfO₂, less this stack's.", "check_against_measurements": "This method missed its check: for six elements, differences between mean shifts were 0.32 V off, where 0.25 was allowed and predicting no change gives 0.44. That supports a large change's direction, and not its size. The other quantities are unchecked. No measured shift was compared for Be. Measured with Sc alone, in other stacks: −0.05 V for a whole film of its oxide, with fixed charge taken out (Adachi et al., ECS Transactions 11(4), 157, 2007).", "limits": "There is no silicon channel, gate metal or fixed charge, and the layer was put at the interface by hand. The potentials have no explicit long-range electrostatics. PET-MAD's energies favour large dipoles more than r²SCAN's do, so it probably exaggerates differences between layers. The slab's free faces can set its gap. The melt's height is fixed by an assumed volume for each oxide, which the added thickness mostly repeats.", "note": "This is one small glass. Its step scatters from glass to glass by 0.6 to 1.2 V, depending on the layer, so only the mean of many is a prediction. A state's shares are as the DFT code divides it among the atoms, and another division would give other shares.", "zero_of_the_shifts": "The blank only adds HfO₂ to HfO₂, which should shift nothing, yet its vacuum step lies 0.26 ± 0.05 V from that of the stack with no layer, for an unknown cause. So the zero of these shifts is unsure by about that much, and those from the blank were mostly more negative than the measured ones.", "threshold_shift_of_all_cells_V": {"mean": 0.051, "standard_error": 0.065, "cells": 128, "mean_from_the_stack_with_no_layer": 0.316}, "r2SCAN": {"vacuum_step_hafnia_less_silica_eV": -2.537, "slab_gap_eV": 3.214, "highest_filled_state_shares": {"O": 0.95, "Si": 0.03, "Hf": 0.0, "Sc": 0.0, "Be": 0.02}, "lowest_empty_state_shares": {"O": 0.41, "Si": 0.0, "Hf": 0.58, "Sc": 0.01, "Be": 0.0}, "threshold_shift_V": 1.621, "largest_force_left_eV_per_angstrom": 0.08, "dopants": {"Be": {"effective_coordination_number": 3.23, "oxygen_bond_angstrom": 1.571, "share_of_its_oxygens_on_Si": 0.53, "share_of_its_oxygens_on_Hf": 0.47}, "Sc": {"effective_coordination_number": 4.93, "oxygen_bond_angstrom": 2.072, "share_of_its_oxygens_on_Si": 0.5, "share_of_its_oxygens_on_Hf": 0.5}}, "Si_O_Si_bridges": 40, "oxygens_on_one_Si": 16, "O_O_bonds": 0}, "structure_from_the_learned_potentials": {"cell_angstrom": [10.5, 10.5, 28.0], "elements": "O O O O O O O O O O Si O O Si O Si O Si Si Si O O Si O Si Si O O O O O O O O O Si Si Si Si O O O O Si Si Si Si O O O O O O Si O Si Si Si O Si Si O O O Si O O O O O O O O O Hf O O Hf O O O O Hf Hf O Hf Hf O O O O O O O Hf Hf Hf O O O Hf O O O O Hf O O O O O Hf Hf O O O O Hf O O O Hf Hf O O Hf Hf O O O Hf O Hf O O Hf Hf O Hf O Hf O O O O O Sc Sc Be O O Be Be Be O O Be Be O O O", "tags": "11111101011001100110110011000111111010000000110010101101010001010100000021221212222211112112111112211221111222121222221121212211222221111121221111111111111111111", "positions_angstrom": [[1.73, 6.023, 11.432], [3.759, 7.04, 12.702], [8.259, 7.181, 10.382], [1.359, 0.461, 9.863], [9.617, 5.321, 11.456], [4.788, 3.062, 14.348], [4.453, 9.65, 6.788], [7.552, 8.771, 12.416], [8.537, 1.467, 6.339], [1.409, 8.63, 11.006], [3.271, 5.824, 11.732], [7.376, 3.233, 5.026], [0.946, 4.693, 7.028], [3.727, 3.001, 13.138], [5.658, 0.194, 10.662], [6.876, 3.673, 8.95], [5.668, 2.308, 6.551], [4.826, 0.387, 12.064], [0.432, 1.747, 9.511], [7.638, 4.477, 6.067], [7.581, 4.656, 9.998], [6.98, 2.111, 9.431], [7.037, 1.801, 5.811], [3.736, 7.984, 8.847], [1.563, 2.218, 15.002], [0.511, 9.589, 10.157], [4.227, 7.091, 6.44], [0.634, 2.072, 6.619], [2.06, 8.692, 6.921], [4.828, 8.4, 14.593], [3.666, 4.427, 12.417], [4.162, 5.868, 10.378], [5.87, 0.415, 13.325], [10.106, 2.287, 10.76], [0.077, 7.355, 12.901], [10.15, 5.696, 7.052], [7.274, 5.228, 13.536], [1.544, 3.213, 7.357], [5.978, 0.838, 9.198], [6.539, 0.26, 5.434], [0.088, 8.867, 8.754], [5.784, 6.479, 8.416], [7.687, 3.846, 7.565], [4.573, 2.698, 7.677], [3.526, 8.44, 13.488], [4.84, 7.068, 9.589], [0.469, 8.68, 7.172], [9.09, 5.178, 5.926], [5.768, 7.926, 10.609], [5.279, 3.87, 8.592], [3.869, 9.648, 12.433], [10.352, 9.984, 6.396], [2.191, 2.696, 13.611], [7.084, 7.523, 11.439], [9.738, 0.863, 8.526], [10.116, 5.784, 12.952], [5.798, 6.813, 6.809], [8.843, 5.69, 10.051], [4.536, 1.378, 8.633], [9.944, 0.983, 6.926], [3.575, 8.362, 7.258], [6.742, 6.277, 12.415], [6.461, 5.6, 5.98], [6.689, 2.692, 15.846], [6.073, 9.755, 6.651], [4.122, 1.844, 12.057], [9.519, 5.755, 8.545], [6.605, 8.215, 6.499], [3.15, 3.108, 7.016], [6.627, 10.364, 8.066], [1.504, 2.949, 8.945], [10.481, 7.232, 6.654], [4.674, 1.295, 21.156], [0.654, 4.898, 13.785], [1.172, 8.016, 22.546], [1.169, 9.27, 20.963], [5.218, 7.682, 17.718], [6.421, 5.431, 21.446], [8.419, 5.531, 17.142], [1.174, 6.544, 21.158], [6.42, 4.056, 22.916], [8.168, 9.272, 20.963], [9.922, 5.433, 21.446], [4.674, 2.764, 22.548], [2.614, 7.904, 18.556], [1.052, 4.004, 18.716], [9.647, 0.156, 15.928], [9.88, 3.044, 18.308], [8.171, 6.547, 21.156], [8.457, 0.873, 12.664], [4.643, 0.248, 17.392], [1.175, 4.018, 20.966], [6.453, 5.174, 19.334], [6.377, 10.044, 19.205], [1.642, 5.376, 15.478], [1.031, 9.142, 18.779], [2.764, 1.093, 17.516], [2.924, 1.617, 22.974], [2.921, 4.058, 22.924], [0.401, 6.928, 15.503], [8.359, 4.344, 18.711], [9.917, 1.618, 22.973], [2.924, 6.868, 22.974], [6.265, 2.626, 18.536], [7.603, 0.306, 15.309], [5.221, 6.718, 15.934], [8.749, 5.886, 14.012], [6.421, 9.308, 22.921], [8.172, 1.3, 21.148], [4.672, 6.546, 21.154], [2.784, 10.344, 19.234], [9.919, 0.182, 21.447], [4.838, 4.121, 18.745], [6.42, 6.865, 22.973], [9.922, 6.868, 22.972], [4.678, 9.271, 20.961], [4.669, 4.019, 20.965], [2.921, 0.182, 21.446], [1.417, 5.603, 17.564], [2.857, 2.807, 18.502], [1.171, 1.294, 21.163], [4.545, 9.133, 18.784], [4.673, 8.016, 22.546], [9.963, 10.305, 19.461], [2.922, 9.309, 22.915], [8.172, 2.766, 22.542], [6.517, 1.253, 17.143], [0.966, 10.471, 17.297], [8.172, 4.024, 20.96], [6.426, 1.615, 22.971], [8.171, 8.016, 22.547], [9.92, 4.059, 22.917], [6.424, 0.179, 21.445], [2.661, 1.184, 15.604], [0.093, 1.518, 14.922], [9.003, 7.083, 16.095], [8.307, 9.443, 18.885], [9.577, 8.267, 17.841], [1.172, 2.768, 22.55], [7.178, 7.835, 15.676], [2.923, 5.43, 21.451], [9.917, 9.309, 22.918], [9.966, 5.313, 19.407], [5.008, 4.687, 16.864], [2.082, 8.585, 14.139], [3.112, 5.314, 19.324], [7.108, 1.932, 13.858], [6.695, 9.262, 14.274], [1.134, 7.382, 11.716], [6.251, 5.305, 14.81], [7.455, 3.714, 13.109], [0.608, 8.102, 14.298], [2.486, 6.377, 18.391], [9.459, 1.198, 11.536], [8.344, 0.472, 17.619], [1.47, 3.423, 16.129], [5.597, 3.87, 15.472], [8.542, 9.933, 12.071], [3.371, 6.255, 15.48], [9.786, 8.996, 14.989], [9.68, 10.104, 11.039]]}, "structure_after_r2SCAN": {"cell_angstrom": [10.5, 10.5, 28.0], "elements": "O O O O O O O O O O Si O O Si O Si O Si Si Si O O Si O Si Si O O O O O O O O O Si Si Si Si O O O O Si Si Si Si O O O O O O Si O Si Si Si O Si Si O O O Si O O O O O O O O O Hf O O Hf O O O O Hf Hf O Hf Hf O O O O O O O Hf Hf Hf O O O Hf O O O O Hf O O O O O Hf Hf O O O O Hf O O O Hf Hf O O Hf Hf O O O Hf O Hf O O Hf Hf O Hf O Hf O O O O O Sc Sc Be O O Be Be Be O O Be Be O O O", "tags": "11111101011001100110110011000111111010000000110010101101010001010100000021221212222211112112111112211221111222121222221121212211222221111121221111111111111111111", "positions_angstrom": [[1.681, 5.864, 11.3], [3.653, 6.869, 12.63], [8.281, 7.145, 10.347], [1.41, 0.426, 9.823], [9.631, 5.211, 11.358], [4.905, 2.897, 14.152], [4.453, 9.65, 6.788], [7.613, 8.665, 12.359], [8.537, 1.467, 6.339], [1.498, 8.542, 10.949], [3.227, 5.669, 11.613], [7.376, 3.233, 5.026], [0.946, 4.693, 7.028], [3.774, 2.866, 13.007], [5.684, 0.092, 10.616], [6.876, 3.673, 8.95], [5.668, 2.308, 6.551], [4.822, 0.218, 11.997], [0.46, 1.713, 9.499], [7.638, 4.477, 6.067], [7.551, 4.662, 10.0], [6.969, 2.114, 9.459], [7.037, 1.801, 5.811], [3.736, 7.984, 8.847], [1.611, 2.009, 14.896], [0.596, 9.54, 10.137], [4.227, 7.091, 6.44], [0.634, 2.072, 6.619], [2.06, 8.692, 6.921], [4.872, 8.161, 14.475], [3.688, 4.273, 12.255], [4.117, 5.802, 10.279], [5.858, 0.23, 13.266], [10.171, 2.214, 10.788], [0.162, 7.203, 12.813], [10.15, 5.696, 7.052], [7.368, 5.042, 13.395], [1.544, 3.213, 7.357], [5.978, 0.838, 9.198], [6.539, 0.26, 5.434], [0.088, 8.867, 8.754], [5.784, 6.479, 8.416], [7.687, 3.846, 7.565], [4.573, 2.698, 7.677], [3.534, 8.274, 13.421], [4.816, 7.038, 9.57], [0.469, 8.68, 7.172], [9.09, 5.178, 5.926], [5.742, 7.827, 10.651], [5.279, 3.87, 8.592], [3.878, 9.468, 12.358], [10.352, 9.984, 6.396], [2.26, 2.648, 13.587], [7.101, 7.43, 11.398], [9.738, 0.863, 8.526], [10.22, 5.627, 12.806], [5.798, 6.813, 6.809], [8.836, 5.653, 10.007], [4.536, 1.378, 8.633], [9.944, 0.983, 6.926], [3.575, 8.362, 7.258], [6.796, 6.175, 12.383], [6.461, 5.6, 5.98], [6.733, 2.401, 15.72], [6.073, 9.755, 6.651], [4.085, 1.656, 11.968], [9.519, 5.755, 8.545], [6.605, 8.215, 6.499], [3.15, 3.108, 7.016], [6.627, 10.364, 8.066], [1.504, 2.949, 8.945], [10.481, 7.232, 6.654], [4.78, 0.777, 20.921], [0.71, 4.702, 13.644], [1.277, 7.498, 22.311], [1.275, 8.752, 20.728], [5.359, 7.276, 17.56], [6.526, 4.914, 21.21], [8.524, 5.164, 16.915], [1.28, 6.027, 20.923], [6.526, 3.539, 22.681], [8.274, 8.754, 20.728], [10.027, 4.916, 21.211], [4.779, 2.247, 22.312], [2.751, 7.484, 18.372], [1.112, 3.561, 18.334], [9.726, -0.09, 15.758], [9.912, 2.61, 17.948], [8.277, 6.03, 20.921], [8.469, 0.752, 12.588], [4.773, -0.164, 17.156], [1.28, 3.501, 20.731], [6.548, 4.753, 19.11], [6.476, 9.628, 19.014], [1.704, 5.14, 15.324], [1.108, 8.676, 18.511], [2.886, 0.631, 17.3], [3.029, 1.099, 22.738], [3.027, 3.54, 22.689], [0.499, 6.704, 15.386], [8.432, 3.91, 18.437], [10.022, 1.101, 22.738], [3.029, 6.351, 22.739], [6.378, 2.228, 18.35], [7.678, 0.09, 15.15], [5.297, 6.446, 15.738], [8.843, 5.694, 13.889], [6.526, 8.791, 22.686], [8.278, 0.782, 20.912], [4.777, 6.029, 20.919], [2.882, 9.894, 19.014], [10.025, -0.336, 21.212], [4.936, 3.71, 18.522], [6.526, 6.348, 22.738], [10.027, 6.35, 22.737], [4.783, 8.754, 20.726], [4.774, 3.502, 20.73], [3.027, -0.335, 21.211], [1.472, 5.306, 17.399], [2.922, 2.342, 18.248], [1.276, 0.777, 20.928], [4.644, 8.719, 18.587], [4.779, 7.498, 22.31], [10.073, 9.84, 19.223], [3.027, 8.792, 22.68], [8.277, 2.248, 22.307], [6.616, 0.872, 16.948], [1.069, 10.056, 17.062], [8.277, 3.506, 20.725], [6.532, 1.098, 22.735], [8.276, 7.499, 22.312], [10.026, 3.542, 22.682], [6.529, -0.338, 21.21], [2.736, 0.976, 15.423], [0.172, 1.279, 14.755], [9.05, 6.744, 15.88], [8.401, 8.996, 18.664], [9.684, 7.809, 17.679], [1.277, 2.25, 22.315], [7.25, 7.605, 15.546], [3.028, 4.912, 21.215], [10.022, 8.792, 22.683], [10.056, 4.802, 19.166], [5.067, 4.362, 16.681], [2.129, 8.475, 14.139], [3.215, 4.855, 19.089], [7.107, 1.78, 13.715], [6.727, 9.072, 14.173], [1.178, 7.271, 11.598], [6.39, 5.055, 14.705], [7.536, 3.546, 12.931], [0.675, 7.918, 14.222], [2.595, 5.965, 18.222], [9.51, 1.102, 11.509], [8.427, 0.054, 17.444], [1.448, 3.184, 16.056], [5.686, 3.619, 15.339], [8.607, 9.824, 12.009], [3.442, 5.974, 15.322], [9.835, 8.746, 14.86], [9.782, 10.023, 11.047]]}, "run_times": ["melt and quench of 2 cells with the learned potential PET-MAD, 64 runs (161 atoms): 1,920 to 4,810 s each on 4 vCPUs (AMD EPYC, Intel Xeon).", "r²SCAN relaxation, 128 runs (161 atoms): 111 to 1,269 s each on 16 vCPUs (AMD EPYC, Intel Xeon).", "HSE06 single point, 4 runs (161 atoms): 605 to 812 s each on 16 vCPUs (AMD EPYC, Intel Xeon)."]}